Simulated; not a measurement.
{"formula": "Ga2(SeO4)3", "space_group": "R-3", "property": "lattice thermal conductivity", "of": {"temperature_K": 300}, "method": {"name": "the phonons' Boltzmann equation with three-phonon, four-phonon and isotope scattering, and wave-like tunnelling between branches, on forces from r²SCAN", "program": "The DFT code, phono3py 4.13 and FourPhonon 1.3, with our own scripts for the force constants", "known_error": "In our test of r²SCAN near 300 K on 44 crystals that are bonded in three dimensions, it lay typically 13% above single crystals' measured values and 50% above polycrystals', and one in ten was off by a factor of 2."}, "notes": ["The crystal is taken as perfectly ordered, and any mixing of its elements on one kind of site, as in a solid solution, would usually lower the conductivity, and greatly if their masses differ widely.", "The conductivity is a mean over directions, for the perfect lattice as it is at 0 K, whether or not that survives to this temperature.", "The force constants were fitted to the forces in 48 randomly displaced supercells, with Born charges found by perturbation theory with r²SCAN.", "The strongest bonds set the cubic forces' share, which says little of a loosely held atom.", "The carriers' medians are weighted by the heat that each mode carries, and that of the free path needn't be the product of the other two. These medians follow whichever modes still carry the heat, so more scattering can raise them.", "Branches are counted from the lowest at each wavevector.", "The phonons' mesh has 225 wavevectors, and a listed mode's share of the heat is that of all its equivalent wavevectors together. The modes nearest Γ also stand for the longer waves that the mesh misses, so their shares, and those of the lowest frequencies, depend on the mesh. The four-phonon rates are sampled at random, so the lifetime and share of a mode that is scattered mostly that way can be far off.", "Tunnelling between branches is in the conductivity, and is left out of the shares of the heat and of the medians.", "The grains' walls are taken to scatter every phonon. The values by axis within one grain have the bulk crystal's tunnelling.", "An element's sites are numbered in the order in which the structure lists them.", "Wavevectors q are in the reciprocal axes of the conventional cell.", "The remaining notes are on the crystal's structure and ground state.", "The gap in r²SCAN is typically 20 to 30% too narrow, by our tests."], "values": {"conductivity_W_per_m_K": 1.5, "conductivity_by_axis_W_per_m_K": {"a": 1.5, "b": 1.5, "c": 1.5}, "isotopically_pure_conductivity_W_per_m_K": 1.5, "conductivity_in_100_nm_grains_W_per_m_K": 1.3, "conductivity_by_axis_within_one_100_nm_grain_W_per_m_K": {"a": 1.3, "b": 1.3, "c": 1.3}, "frequency_below_which_heat_is_carried_in_100_nm_grains_cm-1": {"50%": 51, "90%": 193}, "percent_of_heat_by_the_lowest_three_branches_in_100_nm_grains": 55, "lattice_thermal_diffusivity_mm2_per_s": 0.7, "isochoric_heat_capacity_MJ_per_m3_K": 2.18, "heat_carriers": {"median_free_path_nm": 12, "median_speed_km_per_s": 2.5, "median_lifetime_ps": 4.3, "percent_of_heat_capacity_that_carries_half_the_heat": 0.47}, "frequency_below_which_heat_is_carried_cm-1": {"50%": 45, "90%": 174}, "percent_of_heat_by_frequency_cm-1": {"0 to 25": 10, "25 to 50": 46, "50 to 75": 11, "75 to 100": 7, "100 to 125": 7, "125 to 150": 5, "150 to 175": 4, "175 to 200": 3, "200 to 225": 2, "225 to 250": 2, "over 250": 4}, "percent_of_heat_by_branch": {"1": 17, "2": 29, "3": 18, "4": 3, "5": 1, "6": 1, "7 to 102": 31}, "modes_that_carry_the_most_heat": [{"branch": 2, "at": "q = (1/5, 0, 0)", "equivalent_wavevectors": 6, "frequency_cm-1": 28, "speed_km_per_s": 3.1, "lifetime_ps": 22, "percent_of_heat": 10.5}, {"branch": 3, "at": "q = (0, 0, 1/3)", "equivalent_wavevectors": 2, "frequency_cm-1": 23, "speed_km_per_s": 4.5, "lifetime_ps": 36, "percent_of_heat": 6.0}, {"branch": 2, "at": "q = (1/5, 0, 1/3)", "equivalent_wavevectors": 6, "frequency_cm-1": 32, "speed_km_per_s": 3.0, "lifetime_ps": 13, "percent_of_heat": 4.8}, {"branch": 1, "at": "q = (0, 1/5, 1/3)", "equivalent_wavevectors": 6, "frequency_cm-1": 26, "speed_km_per_s": 2.5, "lifetime_ps": 16, "percent_of_heat": 4.4}, {"branch": 2, "at": "q = (0, 1/5, 1/3)", "equivalent_wavevectors": 6, "frequency_cm-1": 29, "speed_km_per_s": 2.7, "lifetime_ps": 12, "percent_of_heat": 3.5}, {"branch": 3, "at": "q = (0, 1/5, 1/3)", "equivalent_wavevectors": 6, "frequency_cm-1": 51, "speed_km_per_s": 4.1, "lifetime_ps": 4.9, "percent_of_heat": 3.5}, {"branch": 1, "at": "q = (1/5, 0, 0)", "equivalent_wavevectors": 6, "frequency_cm-1": 26, "speed_km_per_s": 2.8, "lifetime_ps": 8.4, "percent_of_heat": 3.3}, {"branch": 3, "at": "q = (1/5, 0, 0)", "equivalent_wavevectors": 6, "frequency_cm-1": 45, "speed_km_per_s": 4.5, "lifetime_ps": 3.0, "percent_of_heat": 3.1}], "heat_capacity_weighted_anharmonic_linewidth_percent_of_frequency": 3.9, "cubic_forces_at_classical_thermal_displacements_percent_of_harmonic": 15, "four_phonon_percent_of_heat_carrying_phonons_scattering": 29, "tunnelling_percent_of_conductivity": 36}, "structure": {"cell": {"a": 8.386, "c": 22.788}, "sites": [["Ga", "6c", 0, 0, 0.1428], ["Ga", "6c", 0, 0, 0.3496], ["Se", "18f", 0.0022, 0.2894, 0.7489], ["O", "18f", 0.0151, 0.8088, 0.1874], ["O", "18f", 0.045, 0.1994, 0.0879], ["O", "18f", 0.0965, 0.221, 0.3985], ["O", "18f", 0.0994, 0.2216, 0.6995]], "relaxed_in": "r²SCAN", "starting_structure": "a calculated one from the Materials Cloud three-dimensional crystals database, as copied in the data set Massive Atomic Diversity"}, "ground_state": {"method": "r²SCAN", "program": "dft", "energy_above_hull_meV_per_atom": 0, "magnetic_order": "none"}, "notes_on_the_results": {"notes": ["The conductivity would be 37% higher without four-phonon scattering, and unchanged in the relaxation-time approximation.", "Our own correction for the longest sound waves, which phono3py's mesh samples poorly, gives 10% of the conductivity.", "Tunnelling isn't calculated again for the mean values without four-phonon scattering, with one isotope of each element and in grains, but is held at 0.54 W/(m K).", "By the fitted force constants, the lowest optical mode at Γ is 74 cm⁻¹, with 72% of its kinetic energy on O (27% on O4 and 24% on O3) and 26% on Se; and the lowest mode of the waves that double the cell, at q = (1/2, 0, 1/2), is 44 cm⁻¹, with 55% of its kinetic energy on O (27% on O1 and 11% on O2), 27% on Se and 18% on Ga (11% on Ga2).", "A separate calculation of its harmonic spectrum, by frozen waves, found no imaginary mode at its own wavevectors."]}, "run_times": {"this_property": ["Drawing of randomly displaced supercells: 2 s on 4 vCPUs (AMD EPYC).", "r²SCAN single point, 52 runs: from 10 s (102 atoms, 2 k-points) to 91 s (136 atoms, 2×2×2 k-mesh) on 16 vCPUs (AMD EPYC), summing to 22 min.", "r²SCAN DFPT permittivity and Born charges with their ground state (34 atoms, 25 k-points, further k-points of its own for the field's response): 38 s on 16 vCPUs (AMD EPYC).", "phono3py and FourPhonon, phonon Boltzmann transport with three-phonon scattering and randomly sampled four-phonon processes, after a fit of force constants to given forces (34 atoms, 225 three-phonon q-points): 9.4 min on 16 vCPUs (AMD EPYC).", "Together these used 8.5 vCPU-hours."]}}